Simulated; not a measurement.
{"formula": "Zr2Rh2Cu2InAl", "space_group": "P-4m2", "property": "optical response and colour of a metal", "method": {"name": "r²SCAN", "program": "dft", "known_error": "In our tests on 21 metals, its reflectance near 633 nm missed the measured one by 4 percentage points in the median, but by 19 to 28 in copper, TiN and AuAl₂, and in an earlier test by 38 in VN."}, "notes": ["The spectrum is that of independent particles, without local fields or spin–orbit coupling. The free electrons' damping isn't calculated, but taken as 0.1 eV. The transitions between bands are smeared by 0.1 eV, and their lifetimes, which would smooth peaks and dips, are left out.", "A reflectance is a flat surface's at normal incidence, and the colour is that of its mirror reflection in daylight. They and ε are means over polarisations. The film is free-standing and has that mean ε, and the sunlight is AM1.5G. The sphere is far smaller than the wavelength, and a value for a range is a mean over photon energy. The dip is the lowest clear local minimum from 390 to 750 nm, and its place is only rough.", "r²SCAN puts the filled d bands of Cu too high, so any transitions from them begin too low, in a true metal by some tenths of an eV.", "The lowest plasmon is taken as the first energy at which ε₁ rises through zero with an ε₂ under 2, or under 5 if that zero is sharp. The strongest peak of energy loss can lie far higher. Over 8 eV ε₁ often grazes zero, so the plasmon can be many eV wide, and another zero could have counted. Its energy hasn't been tested against measurement."], "structure": {"cell": {"a": 4.482, "c": 6.411}, "sites": [["Zr", "1a", 0, 0, 0], ["Zr", "1c", 0.5, 0.5, 0.5], ["Rh", "2g", 0, 0.5, 0.2673], ["Cu", "2g", 0, 0.5, 0.7343], ["In", "1b", 0.5, 0.5, 0], ["Al", "1d", 0, 0, 0.5]], "relaxed_in": "r²SCAN", "starting_structure": "a calculated one from the Open Quantum Materials Database"}, "values": {"unscreened_plasma_energy_of_free_electrons_eV": 3.85, "polarisation_of_plasmon_and_onset": "none, as they are those of the mean ε", "lowest_plasmon_eV": 14.38, "interband_onset_eV": null, "reflectance_percent": {"450 nm": 51, "550 nm": 47, "633 nm": 37, "650 nm": 37}, "permittivity_at_633_nm": {"ε1": 7.8, "ε2": 11}, "dip_in_reflectance": {"wavelength_nm": 640, "reflectance_percent": 37}, "interband_ε2": {"0.5 eV": 37, "0.75 eV": 13, "1 eV": 29, "1.25 eV": 31, "1.5 eV": 16, "2 eV": 10, "3 eV": 15, "5 eV": 12}, "colour_CIELAB": {"L*": 73, "a*": -7, "b*": -6, "C*": 9}, "sunlight_absorbed_by_an_opaque_piece_percent": 48, "daylight_through_a_10_nm_film_percent": 27, "width_of_hyperbolic_range_eV": 0.0, "absorption_of_a_small_sphere_in_water_um2_per_um3": {"400 to 700 nm": 12, "700 to 1350 nm": 6.8}, "mean_interband_ε2_from_800_to_2500_nm": 24}, "ground_state": {"method": "r²SCAN", "program": "dft", "energy_above_hull_meV_per_atom": 72, "magnetic_order": "none"}, "notes_on_the_results": {"notes": ["The free electrons' plasma energy is 3.85 eV (3.8 across c and 3.9 along c). The mean ε₁ first rises through zero at 0.80 eV, but with an ε₂ of 16 that is too damped to count as a plasmon. The lowest zero that is sharp, or has little loss, is the plasmon at 14.38 eV.", "Up to 8 eV, the mean ε₂ of the transitions between bands has local peaks of 38 at 1.1 eV, 21 at 2.5 eV and 17 at 4.4 eV. It is already over 1 at 0.3 eV, the lowest energy that is looked at, so no onset is given. A clear window, in which it stays under 1 just above the plasmon, is looked for only where the plasmon lies under 5 eV.", "Between 0.5 and 5 eV, a small sphere of it in water absorbs with its most prominent peak at 1.72 eV, where its cross-section for each volume is 12 μm² per μm³ and ε is 1.9 + 12i for the polarisation that absorbs most. By 5 eV that cross-section has risen further, to 43. The sphere's plasmon needs ε₁ near −3.5 and a small ε₂.", "From 1.53 eV to 1.63 eV, ε₁ is negative for one polarisation and positive for another. But to count as hyperbolic it has to be larger in size than ε₂ in both, and no such range is 0.05 eV wide. Within that stretch it comes nearest at 1.59 eV, where ε is −1.1 + 14i across c and 1.2 + 15i along c."]}, "run_times": {"this_property": ["r²SCAN single point with independent-particle optics (8 atoms, 490 k-points, 245-point k-mesh for the optics, 117 bands, k·p interpolation between the k-points): 78 s on 4 vCPUs (AMD EPYC)."]}}